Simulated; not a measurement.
{"material": "amorphous Sn₁₅As₁₃Ge₇Se₆₅", "family": "selector and phase-change alloys", "design": {"base": "Se", "second": "Sn", "second_percent": 15, "third": "Ge", "third_percent": 7, "fourth": "As", "fourth_percent": 13}, "nominal_atomic_percent": {"As": 13.0, "Ge": 7.0, "Se": 65.0, "Sn": 15.0}, "method": "One cell of this glass, which learned potentials quenched from the melt and DFT then relaxed. One cell's values scatter about the glass's. The melts were cooled under a load, which was chosen to bring six trial glasses near their measured densities. So fast a quench leaves more disorder than a real glass has, and the composition may really crystallise or unmix. VASP then calculated the cells in r²SCAN+rVV10 at one k-point, without spin. A cell counts as relaxed if no force is over 0.15 eV/Å. A learned potential proposes how the ions follow a strain or a field, and directions in which it slides are pinned. That can leave one cell's modulus a fifth too high. The moduli are Voigt's averages, an upper bound. Neighbours are counted within 0.4 Å of the sum of their covalent radii but not across four-membered rings, and their means are over the atoms. The mean bond length averages each kind of bond's median. The formation energy is from the elements' crystals and molecules, whose runs had their own cutoff and k-meshes, with no correction. The electrons' responses are plain r²SCAN's. The spectrum is of independent electrons on a finer mesh, with the empty bands raised by HSE06's shift. Tauc's line is fitted where α is 100,000 to 400,000 per cm. The index is at 1550 nm, from that spectrum alone. The index leaves out the defects' absorption, below the Tauc gap or under 0.25 eV in r²SCAN. A nearly gapless cell's index can be a fifth from the others'.", "check_against_measurements": {"summary": "Against measurements on chalcogenide films and glasses, this method's mean error, and its root-mean-square error in a change, were: density 3% low and 4% (32 cases, and 1 with no value); Young's modulus 14% low and 20% (32 cases); index 7% high and 11% (18 cases); dielectric constant κ 4% high and 24% (8 cases, and 2 with no value); Tauc gap 22% low and 29% (27 cases). Over amorphous materials of all sorts, they were 1% high and 2% for 50 bond lengths, and 1% high and 13% for 53 coordination numbers. Between like materials the Tauc gap did no better than predicting no change. There were too few cases to judge dielectric constant κ. No formation energy or thermal conductivity was compared.", "properties": {"density": {"bar": "met", "least_change_taken_as_resolved": "10%"}, "Young's modulus": {"bar": "missed, with an error in a change of 20%, against a bar of 13% and 44% for predicting no change", "least_change_taken_as_resolved": "22%"}, "refractive index": {"bar": "missed, with an error in a change of 11%, against a bar of 3.5% and 22% for predicting no change", "least_change_taken_as_resolved": "13%"}, "mean bond length": {"bar": "missed, with an error in a change of 2.7% among films, against a bar of 2% and 22% for predicting no change", "least_change_taken_as_resolved": "4%"}, "mean coordination number": {"bar": "missed, with an error in a change of 13% (15% among films), against a bar of 10% and 69% for predicting no change", "least_change_taken_as_resolved": "17%"}}, "failed": {"Tauc gap, between like materials": "an error in a change of 29%, against a bar of 9% and 24% for predicting no change"}}, "atoms_in_the_cell": {"As": 12, "Ge": 7, "Se": 64, "Sn": 15}, "density_g_per_cm3": 4.778, "youngs_modulus_gpa": 20.284, "mean_coordination": 2.592, "mean_bond_length_angstrom": 2.492, "formation_energy_ev_per_atom": -0.181, "bulk_modulus_gpa": 16.696, "shear_modulus_gpa": 7.816, "failures": [], "structure_from_the_learned_potential": {"cubic_cell_side_angstrom": 14.184, "positions_angstrom": {"As": [[11.658, 12.03, 13.401], [7.228, 8.9, 12.55], [2.371, 2.638, 6.228], [9.704, 9.582, 0.669], [12.469, 6.859, 5.597], [7.028, 3.141, 4.889], [5.981, 1.303, 13.282], [9.543, 0.281, 3.39], [2.401, 12.215, 3.282], [12.29, 5.201, 1.147], [1.67, 7.537, 9.361], [5.729, 6.381, 5.714]], "Ge": [[9.86, 3.749, 9.276], [11.324, 9.304, 3.563], [5.609, 4.447, 11.887], [7.157, 12.041, 10.588], [8.254, 11.296, 4.764], [4.255, 13.086, 8.715], [0.419, 6.387, 12.693]], "Se": [[11.596, 2.194, 8.722], [11.983, 8.869, 1.343], [9.095, 10.593, 6.854], [6.312, 3.805, 2.714], [10.335, 5.988, 8.641], [8.711, 1.402, 11.535], [0.415, 1.598, 5.382], [3.786, 5.846, 12.745], [12.707, 13.195, 7.668], [3.759, 1.674, 0.116], [0.394, 8.315, 11.271], [8.202, 8.191, 1.895], [7.642, 13.601, 4.778], [4.744, 2.742, 10.566], [9.378, 2.514, 4.448], [4.779, 7.063, 1.946], [11.605, 13.768, 0.806], [1.281, 12.124, 10.685], [10.02, 4.494, 1.067], [11.822, 9.816, 9.24], [12.598, 5.968, 9.272], [14.05, 7.065, 3.833], [0.41, 13.471, 2.509], [13.941, 11.128, 13.359], [12.278, 4.453, 5.397], [12.95, 2.968, 1.773], [5.352, 11.102, 2.703], [1.426, 10.087, 2.596], [3.823, 0.726, 4.16], [6.753, 3.605, 13.759], [0.661, 1.143, 12.942], [5.043, 0.863, 7.681], [1.932, 4.763, 11.75], [1.152, 7.099, 0.61], [1.393, 3.533, 8.312], [3.756, 8.507, 10.08], [9.613, 8.26, 12.658], [11.545, 13.408, 11.411], [1.664, 12.322, 5.599], [11.475, 14.058, 4.702], [7.926, 3.189, 8.066], [8.446, 12.425, 12.543], [7.127, 10.984, 13.824], [8.09, 13.222, 8.832], [3.478, 8.293, 5.124], [12.497, 5.328, 12.852], [4.557, 5.109, 7.443], [2.721, 4.439, 4.582], [0.849, 9.388, 8.016], [1.979, 13.638, 8.97], [3.543, 12.477, 14.139], [6.343, 9.899, 4.48], [7.005, 0.22, 1.031], [9.44, 3.612, 11.6], [7.914, 5.262, 5.467], [10.369, 7.347, 4.453], [4.992, 11.163, 7.57], [3.458, 10.219, 13.42], [7.045, 6.003, 10.788], [6.851, 7.96, 7.176], [4.99, 12.912, 10.995], [7.252, 9.686, 10.273], [9.88, 11.189, 3.043], [13.013, 10.194, 4.979]], "Sn": [[1.024, 13.191, 14.161], [6.865, 1.357, 9.537], [2.809, 10.241, 6.581], [13.184, 4.0, 7.707], [2.985, 5.205, 1.219], [13.017, 11.983, 9.923], [5.179, 1.533, 2.251], [3.672, 9.317, 1.658], [12.312, 1.809, 13.558], [5.417, 6.91, 9.013], [11.614, 11.004, 6.947], [9.865, 0.794, 6.665], [8.352, 6.282, 0.071], [1.483, 1.955, 2.959], [1.561, 6.519, 5.876]]}}, "structure_relaxed_by_dft": {"cubic_cell_side_angstrom": 14.202, "positions_angstrom": {"As": [[11.712, 12.026, 13.368], [7.247, 8.862, 12.513], [2.314, 2.615, 6.433], [9.728, 9.51, 0.596], [12.488, 6.973, 5.57], [7.049, 3.133, 4.956], [5.916, 1.337, 13.314], [9.521, 0.292, 3.407], [2.414, 12.267, 3.254], [12.595, 5.291, 1.18], [1.612, 7.563, 9.374], [5.778, 6.377, 5.693]], "Ge": [[9.828, 3.685, 9.303], [11.313, 9.377, 3.505], [5.657, 4.437, 11.924], [7.267, 12.04, 10.547], [8.231, 11.272, 4.696], [4.266, 13.078, 8.663], [0.524, 6.44, 12.666]], "Se": [[11.636, 2.2, 8.715], [12.032, 8.875, 1.306], [9.097, 10.538, 6.769], [6.294, 3.88, 2.811], [10.247, 5.959, 8.709], [8.626, 1.336, 11.68], [0.314, 1.519, 5.675], [3.89, 5.872, 12.88], [12.78, 13.183, 7.613], [3.659, 1.796, 0.12], [0.346, 8.372, 11.281], [8.231, 8.077, 1.797], [7.641, 13.584, 4.792], [4.736, 2.714, 10.657], [9.394, 2.484, 4.516], [4.81, 7.132, 1.95], [11.621, 13.719, 0.807], [1.264, 12.214, 10.707], [10.378, 4.432, 1.207], [11.744, 9.882, 9.241], [12.518, 6.03, 9.33], [14.078, 7.088, 3.777], [0.382, 13.547, 2.474], [14.01, 11.172, 13.343], [12.232, 4.55, 5.432], [13.184, 2.923, 1.885], [5.34, 11.172, 2.666], [1.442, 10.156, 2.552], [3.62, 0.864, 4.105], [6.784, 3.611, 13.826], [0.615, 1.176, 12.863], [5.102, 0.806, 7.619], [2.096, 4.923, 11.649], [1.219, 7.156, 0.581], [1.334, 3.642, 8.402], [3.711, 8.436, 10.165], [9.661, 8.168, 12.637], [11.578, 13.465, 11.413], [1.759, 12.326, 5.6], [11.486, 14.082, 4.677], [7.903, 3.065, 8.118], [8.495, 12.412, 12.545], [7.176, 10.93, 13.803], [8.208, 13.226, 8.792], [3.455, 8.255, 5.082], [12.66, 5.291, 12.922], [4.511, 5.12, 7.402], [2.477, 4.287, 4.551], [0.813, 9.423, 7.983], [2.027, 13.729, 9.03], [3.565, 12.554, 14.11], [6.29, 9.918, 4.452], [6.859, 0.236, 1.106], [9.436, 3.525, 11.637], [7.957, 5.246, 5.556], [10.381, 7.412, 4.405], [4.966, 11.066, 7.655], [3.479, 10.293, 13.383], [7.067, 5.955, 10.743], [6.798, 7.978, 7.21], [5.126, 13.033, 10.936], [7.303, 9.675, 10.263], [9.825, 11.206, 2.932], [13.006, 10.278, 4.913]], "Sn": [[1.055, 13.274, 14.119], [6.829, 1.226, 9.613], [2.808, 10.194, 6.569], [13.136, 4.104, 7.739], [3.014, 5.248, 1.302], [13.031, 12.025, 9.892], [5.077, 1.682, 2.226], [3.7, 9.384, 1.593], [12.323, 1.765, 13.612], [5.375, 6.885, 9.027], [11.601, 11.016, 6.92], [9.929, 0.743, 6.735], [8.593, 6.12, 0.04], [1.217, 1.943, 3.266], [1.488, 6.525, 5.852]]}}, "run_times": ["melt and quench on a learned NEP in LAMMPS, and an anneal on PET-MAD-S 1.6, 6 runs (98 to 102 atoms): 732 to 770 s each on 4 vCPUs (Intel Xeon).", "r²SCAN+rVV10 relaxation in VASP, 6 runs (98 to 102 atoms): 496 to 1,951 s each on 16 vCPUs (AMD EPYC, Intel Xeon).", "r²SCAN response to a field in VASP, 4 runs (98 to 102 atoms): 1,419 to 1,893 s each on 16 vCPUs (AMD EPYC, Intel Xeon).", "r²SCAN+rVV10 force constants in VASP, 4 runs (98 to 102 atoms): 407 to 621 s each on 16 vCPUs (AMD EPYC, Intel Xeon).", "r²SCAN+rVV10 elastic constants in VASP, 6 runs (98 to 102 atoms): 607 to 1,223 s each on 16 vCPUs (AMD EPYC, Intel Xeon).", "HSE06 levels in VASP, 4 runs (98 to 102 atoms): 157 to 455 s each on 16 vCPUs (AMD EPYC, Intel Xeon).", "r²SCAN optical spectrum in VASP, 4 runs (98 to 102 atoms): 497 to 1,010 s each on 16 vCPUs (AMD EPYC)."]}